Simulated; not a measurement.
{"formula": "Cu6OF11", "space_group": "P1", "property": "orbital make-up of the electronic states", "method": {"name": "r²SCAN, with Löwdin's projections of the states", "program": "our DFT code", "known_error": "In our tests on 61 crystals, our DFT code and VASP agreed within 0.05 eV on a centre and 1 point on a share nine times in ten, but another choice of orbitals often changes a share by 10 to 60% of itself, and typically moves a centre by 0.1 eV, or by 0.3 for an early metal's d and 0.7 for a metal's p."}, "notes": ["Our DFT code projects the states on free atoms' orbitals, made orthogonal by Löwdin's method, and our own script averages over energy, so counts and shares are approximate.", "A shell's centre is the mean energy of the middle 80% of its filled states, over all its element's atoms, and its marks are the means around their 10% and 90% points. Its count includes its share of the bonds, so a formally empty shell has one too.", "What a shell has below the lowest energy that is counted, as in the 2s bands of N, O and F, is left out, so its count can be short.", "Energies are from the Fermi level, and states are counted down to −12 eV. A shell may have gaps between its marks, so its centre is a mean and needn't be a level. Weight in a distant band can pull a mark far out, and the centre too.", "Densities of states are of both spins, and are converged to about 5%, except beside narrow peaks and in dips. Those at the Fermi level are averaged over about 0.1 eV, so beside a steep edge they take in its tail.", "The rest of the states lies in shells that aren't named, such as most elements' outer s, or in no orbital, as between the atoms. Most metals' empty p shells aren't projected on, so their neighbours' counts and shares take in part of that weight.", "The remaining notes are on the crystal's structure and ground state.", "Without a U, r²SCAN can turn an insulating oxide or halide with moments into a metal.", "r²SCAN can give a metal moments that are too large, or that the real one lacks, and can choose the wrong order."], "caution": "The crystal's structure or ground state is in some doubt; see the notes after the results.", "structure": {"cell": {"a": 3.235, "b": 6.376, "c": 10.297, "alpha": 108.02, "beta": 93.79, "gamma": 93.58}, "sites": [["Cu", "1a", 0, 0, 0], ["Cu", "1a", 0.0038, 0.3339, 0.6645], ["Cu", "1a", 0.4979, 0.8354, 0.6655], ["Cu", "1a", 0.5026, 0.4996, 0.9986], ["Cu", "1a", 0.516, 0.1456, 0.3313], ["Cu", "1a", 0.9948, 0.6795, 0.3322], ["O", "1a", 0.0081, 0.9641, 0.3228], ["F", "1a", 0.0393, 0.6275, 0.6592], ["F", "1a", 0.0423, 0.2927, 0.9925], ["F", "1a", 0.4487, 0.7494, 0.4699], ["F", "1a", 0.4619, 0.4087, 0.8024], ["F", "1a", 0.4645, 0.0755, 0.135], ["F", "1a", 0.5461, 0.2589, 0.5266], ["F", "1a", 0.5423, 0.9237, 0.8611], ["F", "1a", 0.5403, 0.5904, 0.1944], ["F", "1a", 0.9594, 0.0417, 0.6721], ["F", "1a", 0.9632, 0.7047, 1.003], ["F", "1a", 0.9846, 0.3761, 0.3351]], "relaxed_in": "r²SCAN", "starting_structure": "a calculated one from the Materials Project"}, "values": {"filled_shells": {"Cu 3d": {"electrons_per_atom": 9.1, "centre_eV": -2.32, "lower_mark_eV": -5.4, "upper_mark_eV": -0.8}, "O 2p": {"electrons_per_atom": 4.9, "centre_eV": -2.59, "lower_mark_eV": -5.6, "upper_mark_eV": -0.4}, "F 2p": {"electrons_per_atom": 5.7, "centre_eV": -4.56, "lower_mark_eV": -6.5, "upper_mark_eV": -2.0}}, "states_at_the_fermi_level_per_eV_per_atom": 0.06, "mean_states_per_eV_per_atom_in_ranges_from_the_fermi_level": {"−1.5 to 0 eV": 0.84, "−0.3 to 0 eV": 0.57, "0 to 0.3 eV": 0.035, "0 to 1.5 eV": 0.23}, "shares_at_the_fermi_level_percent": {"Cu 3d": 67, "F 2p": 20, "O 2p": 10, "the rest": 3}, "states_at_the_fermi_level_per_eV_per_atom_of_its_element": {"Cu 3d": 0.12, "O 2p": 0.11, "F 2p": 0.02}}, "ground_state": {"method": "r²SCAN", "program": "our DFT code", "energy_above_hull_meV_per_atom": 44, "magnetic_order": "ferrimagnetic", "kind_of_order_is_decided_in_this_method": false}, "notes_on_the_results": {"notes": ["Within 1.5 eV of the Fermi level the density of states, per eV and atom and averaged over about 0.1 eV, is highest (1.75) at −1.35 eV. It stays above half of that from −2.43 to −1.07 eV, which reaches beyond those 1.5 eV. Within 1.5 eV of the Fermi level it is lowest (0.035) at +0.15 eV.", "The remaining notes are on the crystal's structure and ground state.", "Another structure of this formula, one from the Materials Project in space group P1 too but with its atoms arranged differently, lies 5 meV per atom below the crystal.", "The magnetic order is undecided, since the lowest states are too close to rank with confidence.", "The gap depends on the order: in r²SCAN and on the same k-points, another state, with opposed spins and no net moment, has a gap of 0.23 eV.", "Against the structure on which the magnetic orders were first compared, the lowest one's relaxation strains the crystal by up to 1.1% and shifts atoms by up to 0.14 Å."]}, "run_times": {"this_property": ["Our DFT code, r²SCAN single point with density of states (18 atoms, 264 k-points, 1,540-point k-mesh for the density of states, spin-polarised): 12 min on 16 vCPUs (Intel Xeon)."]}}